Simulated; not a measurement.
{"formula": "InTi3Se6", "space_group": "R-3", "property": "electron–phonon coupling and superconductivity", "method": {"name": "Harmonic phonons and their coupling to the electrons by linear response in r²SCAN, without spin–orbit coupling, and then the isotropic Eliashberg equations, with an assumed μ* of 0.13, the conventional value (arXiv:cond-mat/9604124), which we take at the phonons' root mean square energy", "program": "dft", "known_error": "In our tests on 39 superconductors it gave 0.3 to 5.5 times the measured transition temperature, and typically 1.3 times, on 20 its λ was typically 1.5 times the value inferred from experiment, and a few metals that hardly superconduct, or don't, got transitions of up to 12 K."}, "notes": ["The mesh of phonons stands for a supercell 12 Å wide. The electrons' smearing of 0.4 eV, with which the phonons were calculated, can hide a weak charge-density wave. For the sums over the Fermi surface, the phonons and their coupling were interpolated onto a much denser mesh.", "The anisotropic transition temperature is from equations that let the gap vary over the Fermi surface, and follow the density of states away from the Fermi level.", "A transition temperature of zero means that none was found down to 0.1 K."], "values": {"electron_phonon_coupling_lambda": 0.35, "lambda_by_the_element_that_moves": {"In": 0.03, "Ti": 0.11, "Se": 0.22}, "three_lowest_branches_share_of_lambda_percent": 7, "most_strongly_coupled_share_of_the_zone_that_gives_half_of_lambda_percent": 41, "superconducting_temperature_K": 0.0, "superconducting_temperature_at_other_mu_star_K": {"0.10": 0.26, "0.16": 0}, "superconducting_temperature_anisotropic_K": 0.15, "sommerfeld_coefficient_with_phonon_enhancement_mJ_per_K2_per_mol_of_formula_units": 14, "states_of_both_spins_at_fermi_level_per_eV_per_atom": 0.43, "plasma_energy_eV": 2.1, "root_mean_square_fermi_speed_1e6_m_per_s": 0.33, "coupling_weighted_logarithmic_mean_phonon_energy_meV": 13, "coupling_weighted_root_mean_square_phonon_energy_meV": 17, "lambda_times_mean_square_phonon_energy_meV2": 100, "phonon_energy_below_which_half_of_lambda_lies_meV": 16, "highest_phonon_energy_meV": 41}, "structure": {"cell": {"a": 6.165, "c": 23.249}, "sites": [["In", "3a", 0, 0, 0], ["Ti", "3b", 0, 0, 0.5], ["Ti", "6c", 0, 0, 0.1678], ["Se", "18f", 0.0004, 0.3326, 0.4341]], "relaxed_in": "r²SCAN+rVV10", "starting_structure": "a calculated one from the Open Quantum Materials Database"}, "ground_state": {"method": "r²SCAN+rVV10", "program": "dft", "energy_above_hull_meV_per_atom": 52, "magnetic_order": "none"}, "notes_on_the_results": {"notes": ["The values aren't for the structure given, but for the one to which it relaxes again in r²SCAN without dispersion forces, where its volume is 3.5% larger.", "With an eighth of the points on the mesh for the Fermi surface, λ comes out 2% higher. The density of states on the mesh for the Fermi surface is 3% above the converged one, so λ is probably about as much too high. The figure that is given for the states at the Fermi level is the converged one, and not the mesh's. The phonons' own mesh wasn't refined."]}, "run_times": {"this_property": ["r²SCAN single point (10 atoms, 49 k-points): 7 s on 4 vCPUs (Intel Xeon).", "r²SCAN relaxation, 2 runs (10 atoms): 14 s (196 k-points, 6 steps) and 19 s (320 k-points, 2 steps) on 16 vCPUs (Intel Xeon).", "r²SCAN DFPT electron–phonon coupling with its ground state, Boltzmann resistivity and Eliashberg equations (10 atoms, 6×6×6 k-mesh, 2×2×2 q-mesh, 14×14×14 fine k- and q-mesh): 31 min on 60 vCPUs (Intel Xeon).", "Together these used 32 vCPU-hours."]}}